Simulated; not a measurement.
{"formula": "Sr2CaMoO6", "space_group": "P2_1/c", "property": "point defect", "of": {"defect": "Li on Ca's site"}, "method": {"name": "HSE06 supercell at one k-point, with the atoms held where r²SCAN left them after a search in PBEsol, and corrected for its size", "program": "VASP 6.6.1, with our DFT code for the band gap and the permittivities, and pydefect 0.10.1 for the correction", "known_error": "Only two deep acceptors' levels were checked, which were 0.06 and 0.13 eV deeper than measured; it binds localised holes less deeply than our study in r²SCAN, by up to 2 eV in the widest gaps."}, "notes": ["Charges from +1 to −1 were calculated, in a supercell of 80 atoms whose images lie 11.5 Å apart. There, at one mean-value k-point, away from Γ, VASP relaxed nine defect structures with PBEsol, and then, with r²SCAN, the best at each charge that the defect held. A relaxation stops, often at its first step in the second functional, once it is predicted to gain under 4 meV more in the first or 8 meV in the second, and that gain is counted. One that runs out of steps may have up to 50 meV left. The size correction (after Kumagai and Oba) uses a static permittivity of 21 to 25 by axis.", "This Li has no valence electron left to give once the defect's charge is −1, so at +1 the further holes are on the host's atoms. Only the nearest neighbours are listed, so longer bonds may be left out.", "In such a compound of Mo, HSE06's gap may be too wide as well as too narrow, and the levels' depths err with it.", "The remaining notes are on the crystal's structure and ground state.", "The gap in r²SCAN is typically 20 to 30% too narrow, by our tests."], "structure": {"cell": {"a": 5.749, "b": 5.871, "c": 9.979, "beta": 124.98}, "sites": [["Sr", "4e", 0.2583, 0.044, 0.7486], ["Ca", "2a", 0, 0, 0], ["Mo", "2d", 0.5, 0, 0.5], ["O", "4e", 0.191, 0.0268, 0.2733], ["O", "4e", 0.2714, 0.687, 0.04], ["O", "4e", 0.3644, 0.2322, 0.0475]], "relaxed_in": "r²SCAN", "starting_structure": "a measured one from the Crystallography Open Database"}, "values": {"host_band_gap_eV": 3.78, "stable_charges": [1, -1], "transition_levels": [{"charges": "+1/-1", "above_valence_band_eV": 1.18, "below_conduction_band_eV": 2.6}]}, "ground_state": {"method": "r²SCAN", "program": "our DFT code", "energy_above_hull_meV_per_atom": 0, "magnetic_order": "none"}, "notes_on_the_results": {"notes": ["VASP then ran HSE06 on three of the defect's structures and on the perfect cell, with the atoms held. Those are the states that were stable in r²SCAN or might become so, and the hybrid hasn't tested any other charge. The valence-band top is the perfect cell's highest level, moved by r²SCAN's step from its k-point to the true top, and the gap of 3.8 eV is HSE06's by our DFT code.", "As the Fermi level rises through the gap, the defect's charge goes from +1 to −1. (+1/−1) lies 1.18 eV above the valence-band top and 2.60 eV below the conduction-band bottom. It takes more than one electron at once (negative U), and there the charge 0 lies 0.19 eV higher.", "Counting from the valence-band top, the study from r²SCAN's energies, in the same gap, has (+1/0) at 0.93 eV; (0/−1) at 1.13 eV. That study's energy at a charge of 0 isn't plain r²SCAN's, whose self-interaction tends to spread a carrier. The trapped hole's energy is taken from its orbital, as calculated in the same structure without that carrier.", "At a charge of −1, it has 6 O at 2.24 to 2.33 Å, where Ca had 6 O at 2.30 Å. At a charge of +1, it has 5 O at 2.03 to 2.37 Å, where Ca had 6 O at 2.30 Å (of which 1 O is now 2.50 Å away), and 2 O atoms have moved 0.7 Å off their sites, and two O have formed a bond of 1.52 Å.", "With self-interaction taken out, the study in r²SCAN traps a hole 1.13 eV from the valence-band top, at a charge of 0. Methods can differ by half an eV or more on such a carrier, even on one structure."]}, "run_times": {"this_property": ["Our DFT code, r²SCAN single point (20 atoms, 36 k-points): 19 s on 4 vCPUs (AMD EPYC).", "Our DFT code, HSE06 single point with band energies (20 atoms, 36 k-points, bands at 6 k-points): 3.0 min on 16 vCPUs (AMD EPYC).", "Our DFT code, r²SCAN single point with band energies (20 atoms, 64 k-points, bands at 4 k-points): 29 s on 4 vCPUs (AMD EPYC).", "Our DFT code, r²SCAN DFPT Γ-point phonons, permittivity and Born charges with their ground state (20 atoms, 60 k-points, further k-points of its own for the field's response): 63 s on 16 vCPUs (AMD EPYC).", "pydefect, finite-size charge corrections, 15 runs: 2 to 3 s each on 4 vCPUs, summing to 33 s.", "Its runs, timed or not, include those on the perfect crystal, and the semilocal search for the defect's structures."]}}